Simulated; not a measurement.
{"formula": "YMg11In", "space_group": "C2/m", "property": "plasma frequency and Fermi velocity", "method": {"name": "r²SCAN", "program": "The DFT code and BoltzTraP2 26.3.1", "known_error": "In our tests on 28 metals, its plasma frequencies missed the measured ones by 13% in the median and were mostly too high, most of all in the magnets Fe and FeSn, at 1.7 and 2.6 times the measured."}, "notes": ["BoltzTraP2 interpolated the bands from 1646 irreducible k-points. The sums over the Fermi surface are at 300 K, without spin–orbit coupling. The plasma frequency is Drude's, unscreened. All electrons are taken to have one mean free path λ, which isn't calculated. Correlations that make electrons heavier are left out."], "structure": {"cell": {"a": 5.839, "b": 14.469, "c": 7.727, "beta": 111.49}, "sites": [["Y", "2a", 0, 0, 0], ["Mg", "2c", 0, 0, 0.5], ["Mg", "4e", 0.25, 0.25, 0], ["Mg", "8j", 0.1078, 0.3949, 0.211], ["Mg", "8j", 0.1728, 0.1759, 0.3524], ["In", "2d", 0, 0.5, 0.5]], "relaxed_in": "r²SCAN", "starting_structure": "a calculated one from the Alexandria database"}, "values": {"plasma_frequency_eV": 4.32, "rms_fermi_velocity_1e5_m_per_s": 7.04, "resistivity_times_mean_free_path_1e-16_ohm_m2": 19.9, "lowest_plasma_frequency_eV": 3.78, "highest_plasma_frequency_eV": 5.2, "resistivity_times_mean_free_path_along_best_axis_1e-16_ohm_m2": 14.4, "resistivity_times_mean_free_path_along_worst_axis_1e-16_ohm_m2": 24.8}, "ground_state": {"method": "r²SCAN", "program": "dft", "energy_above_hull_meV_per_atom": 52, "magnetic_order": "none"}, "notes_on_the_results": {"notes": ["The plasma frequency is 5.20 eV along a, 3.83 normal to the ab plane and 3.78 along b, with a root mean square of 4.32. On their own k-mesh, these sums have 0.34 states per eV and atom at the Fermi level.", "The resistivity times λ is 14.4 × 10⁻¹⁶ Ω m² along a, 24.4 normal to the ab plane and 24.8 along b, with a harmonic mean of 19.9."]}, "run_times": {"this_property": ["r²SCAN single point with band energies, 7 runs (13 atoms, 192 k-points): from 10 s (bands at 223 k-points) to 41 s (bands at 1,646 k-points) on 16 vCPUs (AMD EPYC), summing to 2.4 min.", "BoltzTraP2, band interpolation and Boltzmann transport, 4 runs (13 atoms, 6 bands): from 4 s (93 irreducible k-points) to 18 s (1,646 irreducible k-points) on 4 vCPUs (AMD EPYC), summing to 35 s.", "Together these used 41 vCPU-minutes."]}}